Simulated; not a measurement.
{"formula": "Ca3Y2ScTe6", "space_group": "C2/m", "property": "relaxed structure and formation energy", "method": {"name": "r²SCAN+rVV10", "program": "dft", "known_error": "On compounds with a large volume per atom in our tests, it missed measured formation enthalpies by 0.06 eV per atom and volumes by 1.7% on average. Its competing phases and elements may have used any of our builds. Put on one zero, their energies agreed within 0.13 meV per atom in nine of ten, but about one magnetic run in fifty ended in another state."}, "notes": ["A learned potential took the relaxation's first steps, and DFT finished it. No distortion of lower symmetry was looked for, except any that an order of spins or orbitals brings, so the crystal may be unstable against one.", "The values with spin–orbit coupling rest on a further run, with no atom moved. All the others leave it out.", "The hull is built from a list of measured and predicted phases of these elements, in the same method. Most of those were relaxed by a learned potential and then loosely by DFT, which in a few left the potential's cell as it was.", "In our tests the cohesive energies of 22 transition metals missed by 0.4 eV per atom on average, and a compound carries its elements' errors in proportion.", "The states at the Fermi level are averaged over about 0.1 eV.", "A label such as Ca1 counts that element's sites, in the structure's order.", "Our list of phases has no other structure of this formula, so none was compared."], "values": {"formation_energy_eV_per_atom": -1.673, "energy_above_hull_meV_per_atom": 44, "cohesive_energy_eV_per_atom": 4.55, "band_gap_eV": 0.0, "states_at_fermi_level_per_eV_per_atom": 0.46, "unenhanced_sommerfeld_coefficient_mJ_per_K2_per_mol_of_atoms": 1.08, "density_g_per_cm3": 5.21, "volume_Å3_per_atom": 29.47, "magnetic_order": "none", "formation_energy_with_spin_orbit_eV_per_atom": -1.663, "band_gap_with_spin_orbit_eV": 0.0, "states_at_fermi_level_with_spin_orbit_per_eV_per_atom": 0.46, "dimensions_of_bonding": 3, "is_polar": false, "nearest_neighbours_Å": {"Sc–Te": 3.0, "Y–Te": 3.07, "Ca–Te": 3.1}, "neighbours": {"Ca1": "6 Te (2 at 3.11 and 4 at 3.17 Å) [CaTe₆ octahedron, angles 87 to 93°]", "Ca2": "6 Te at 3.10 to 3.15 Å [CaTe₆ octahedron, angles 86 to 93°]", "Y": "6 Te (3 at 3.07, 2 at 3.08 and 1 at 3.09 Å) [YTe₆ octahedron]", "Sc": "6 Te (2 at 3.00 and 4 at 3.01 Å) [ScTe₆ octahedron]", "Te1": "1 Sc at 3.00 Å, 2 Y at 3.07 Å and 3 Ca (2 at 3.10 and 1 at 3.15 Å)", "Te2": "3 Y (2 at 3.08 and 1 at 3.09 Å) and 3 Ca at 3.11 Å", "Te3": "2 Sc at 3.01 Å, 1 Y at 3.07 Å and 3 Ca (1 at 3.12 and 2 at 3.17 Å)"}, "lowest_mixture_of_other_formulas": [{"formula": "CaTe", "space_group": "Fm-3m", "share_of_atoms": 0.5, "formation_energy_eV_per_atom": -1.927, "structure_is_from": "the Materials Project"}, {"formula": "YTe", "space_group": "P6_3/mmc", "share_of_atoms": 0.333, "formation_energy_eV_per_atom": -1.578, "structure_is_by_analogy": true}, {"formula": "ScTe", "space_group": "P6_3/mmc", "share_of_atoms": 0.167, "formation_energy_eV_per_atom": -1.363, "structure_is_from": "the Materials Project"}], "energy_above_that_mixture_meV_per_atom": 44}, "structure": {"cell": {"a": 19.13, "b": 4.34, "c": 8.793, "beta": 104.37}, "sites": [["Ca", "2a", 0, 0, 0], ["Ca", "4i", 0.3317, 0, 0.6656], ["Y", "4i", 0.3346, 0, 0.1683], ["Sc", "2c", 0, 0, 0.5], ["Te", "4i", 0.1619, 0, 0.5826], ["Te", "4i", 0.1677, 0, 0.0815], ["Te", "4i", 0.4997, 0, 0.7376]], "relaxed_in": "r²SCAN+rVV10", "before_relaxation": {"source": "a calculated one from the Alexandria database", "space_group": "C2/m", "cell": {"a": 19.274, "b": 4.364, "c": 8.858, "beta": 104.6}, "sites": [["Ca", "2a", 0, 0, 0], ["Ca", "4i", 0.3312, 0, 0.6658], ["Y", "4i", 0.3342, 0, 0.1681], ["Sc", "2c", 0, 0, 0.5], ["Te", "4i", 0.1613, 0, 0.5823], ["Te", "4i", 0.1676, 0, 0.0812], ["Te", "4i", 0.4998, 0, 0.7367]]}}, "notes_on_the_results": {"notes": ["Through its 6 Te, Ca1 shares edges with 6 Ca, 4 Y and 2 Sc, and corners with 2 Y and 4 Sc. Through its 6 Te, Ca2 shares edges with 6 Ca, 4 Y and 2 Sc, and corners with 5 Y and 1 Sc. Through its 6 Te, Y shares edges with 6 Ca, 4 Y and 2 Sc, and corners with 6 Ca. Through its 6 Te, Sc shares edges with 6 Ca, 4 Y and 2 Sc, and corners with 6 Ca.", "The formation energy is relative to fcc Ca, hcp Y (ferromagnetic in r²SCAN+rVV10, unlike the real metal; the moments lower that metal by about 40 meV per Y atom), hcp Sc (ferromagnetic in r²SCAN+rVV10, unlike the real metal; the moments lower that metal by about 40 meV per Sc atom) and trigonal Te.", "The YTe in the mixture lies 35 meV per atom below a measured form, which is in space group Fm-3m (COD 9008769).", "Weak moments appear on a coarse mesh of k-points, but not on the finest."]}, "run_times": {"relaxation_and_ground_state": ["The learned potential PET-MAD, first guess at the structure, which DFT may not use (12 atoms): 14 s on 4 vCPUs (AMD EPYC).", "r²SCAN+rVV10 single point (12 atoms, 24 k-points, spin-polarised): 17 s on 4 vCPUs (AMD EPYC).", "r²SCAN+rVV10 single point, 22 runs: from 7 s (12 atoms, 96 k-points, light settings) to 55 s (24 atoms, 48 k-points, spin-polarised, light settings) on 16 vCPUs (AMD EPYC), summing to 10 min.", "r²SCAN+rVV10 relaxation, 2 runs (12 atoms, 135 k-points, spin-polarised, 5 steps): 37 to 40 s each on 16 vCPUs (AMD EPYC).", "r²SCAN+rVV10 single point with band energies (12 atoms, 135 k-points, bands at 196 k-points): 21 s on 16 vCPUs (AMD EPYC).", "r²SCAN+rVV10 single point with density of states (12 atoms, 80 k-points, 640-point k-mesh for the density of states): 20 s on 16 vCPUs (AMD EPYC).", "r²SCAN+rVV10+SOC single point with density of states (12 atoms, 80 k-points, 640-point k-mesh for the density of states): 96 s on 16 vCPUs (AMD EPYC).", "Together these used 3.7 vCPU-hours."]}}